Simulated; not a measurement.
{"material": "amorphous Nb₀.₇Y₀.₃O₁.₃₄N₀.₅₇ on Si", "family": "amorphous insulators on silicon, germanium and other cubic channels", "design": {"channel": "Si", "host": "Nb", "guest": "Y", "share": 0.3, "nitrogen": 0.3}, "what": "one periodic stack of amorphous Nb₀.₇Y₀.₃O₁.₃₄N₀.₅₇ and Si(001), with two interfaces", "formula": "Nb28Y12N28O62Si88", "method": "A stack is periodic, with two abrupt interfaces on Si(001), and has no native oxide, interlayer, hydrogen or fixed charge. The insulator has just enough extra anions to take the electrons of the faces' cut bonds. The insulator was melted and quenched between the faces by the learned potential PET-MAD, with every mass set to 25 u, under restraints that keep the channel whole, its back bonds free of anions, the anions apart and the film unpolarised. Then r²SCAN relaxed it for up to about eight steps at one k-point, with the channel's inner planes held, and lined up the two sides by the potentials at their atoms. The insulator's edges are medians over 6 cells of the glass alone, which PET-MAD quenched and r²SCAN relaxed. They are from PBE0 with 1/ε∞ of exact exchange, in one snapshot of PET-MAD's zero-point and 300 K vibrations. The channel's edges are HSE06's at r²SCAN's lattice, with the valence edge raised as spin–orbit coupling raises r²SCAN's. The code is our DFT code, but for the channel's lattice and spin–orbit shift and the glass's ε∞, which are VASP's.", "check_against_measurements": {"summary": "This method failed its check, against internal photoemission from one group on 12 channels and photoemission from seven groups on silicon. Between channels, a change in the insulator's conduction edge over the channel's valence edge was 0.68 eV off (root mean square), where 0.5 was allowed and predicting no change gives 0.70. A change of insulator was 0.69 eV off for electrons, against 0.64, and 0.87 for holes, against 0.92. Without silica, both were about twice as far off as predicting no change. Against internal photoemission, the conduction edges of insulators other than silica lay 0.5 eV too low on silicon, on average, and 0.5 eV too high on germanium. Barriers for holes were 0.7 eV too high on average, and Al₂O₃'s and HfO₂'s on silicon 0.9 to 2.3 eV too high. Nine of the alloy channels weren't compared, SiGe among them. The channel's gap, which the barrier for electrons subtracts, is unchecked, as are the density, the permittivity and the bonds.", "properties": {}}, "caveats": ["The potential feels no long-range field, and it sets where the ions near the interface end up, and so the interface's dipole. Melting eight pairs again in r²SCAN moved their mean barriers by up to 0.7 eV, and the standard errors leave that out.", "A stack has a gap if r²SCAN gives it over 0.3 eV at its one k-point. The others are averaged in, and the mean is unsound if they are the majority.", "By our own rule, a cell is partly crystallised if its cations' strongest Bragg peak is over half a perfect crystal's. Glassy ones have 0.15 to 0.4 of it, and some lie between.", "The hybrid's gaps of these glasses can miss those of real films by about 2 eV either way. Silica's is 9.9 eV against a measured 8.9 (Afanas'ev and Stesmans, 2000)."], "this_stack": {"electron_barrier_ev": null, "hole_barrier_ev": null, "r2scan_gap_at_one_k_point_ev": 0.052}, "mean_of_all_stacks": {"electron_barrier_ev": null, "hole_barrier_ev": null, "percent_with_a_gap": 40.0}, "partly_crystallised": false, "strongest_bragg_peak_of_the_cations": 0.211, "mean_atom_of_the_channel_faces": {"bonds_to_insulator_anions": 2.0, "bonds_to_insulator_cations": 0.0, "bonds_along_the_face": 0.0, "share_with_under_four_bonds": 0.0}, "largest_force_left_ev_angstrom": 0.209, "quench_ps": 13.8, "structure_from_learned_potential": {"lattice_angstrom": [[10.88, 0.0, 0.0], [0.0, 10.88, 0.0], [0.0, 0.0, 31.717]], "sites_fractional": [["Si", 0.9725, 0.9882, 0.4301], ["Si", 0.2733, 0.29, 0.4357], ["Si", 0.991, 0.4745, 0.4279], ["Si", 0.2608, 0.7736, 0.4291], ["Si", 0.4679, 0.9754, 0.4272], ["Si", 0.7747, 0.2843, 0.4235], ["Si", 0.4829, 0.4836, 0.4337], ["Si", 0.7652, 0.7784, 0.4285], ["Si", 0.1327, 0.3739, 0.3849], ["Si", 0.3666, 0.1328, 0.3899], ["Si", 0.1213, 0.8835, 0.3871], ["Si", 0.374, 0.6253, 0.3891], ["Si", 0.6218, 0.386, 0.3855], ["Si", 0.8745, 0.129, 0.3848], ["Si", 0.6194, 0.8765, 0.3854], ["Si", 0.8773, 0.6272, 0.3893], ["Si", 0.0043, 0.25, 0.3427], ["Si", 0.2491, 0.0053, 0.3442], ["Si", 0.0011, 0.7507, 0.3445], ["Si", 0.2523, 0.5043, 0.3434], ["Si", 0.5001, 0.2494, 0.3449], ["Si", 0.7475, 0.002, 0.343], ["Si", 0.498, 0.7463, 0.3437], ["Si", 0.7522, 0.5058, 0.3436], ["Si", 0.125, 0.125, 0.3001], ["Si", 0.375, 0.375, 0.3001], ["Si", 0.125, 0.625, 0.3001], ["Si", 0.375, 0.875, 0.3001], ["Si", 0.625, 0.125, 0.3001], ["Si", 0.875, 0.375, 0.3001], ["Si", 0.625, 0.625, 0.3001], ["Si", 0.875, 0.875, 0.3001], ["Si", 0.0, 0.0, 0.2573], ["Si", 0.25, 0.25, 0.2573], ["Si", 0.0, 0.5, 0.2573], ["Si", 0.25, 0.75, 0.2573], ["Si", 0.5, 0.0, 0.2573], ["Si", 0.75, 0.25, 0.2573], ["Si", 0.5, 0.5, 0.2573], ["Si", 0.75, 0.75, 0.2573], ["Si", 0.125, 0.375, 0.2144], ["Si", 0.375, 0.125, 0.2144], ["Si", 0.125, 0.875, 0.2144], ["Si", 0.375, 0.625, 0.2144], ["Si", 0.625, 0.375, 0.2144], ["Si", 0.875, 0.125, 0.2144], ["Si", 0.625, 0.875, 0.2144], ["Si", 0.875, 0.625, 0.2144], ["Si", 0.0, 0.25, 0.1715], ["Si", 0.25, 0.0, 0.1715], ["Si", 0.0, 0.75, 0.1715], ["Si", 0.25, 0.5, 0.1715], ["Si", 0.5, 0.25, 0.1715], ["Si", 0.75, 0.0, 0.1715], ["Si", 0.5, 0.75, 0.1715], ["Si", 0.75, 0.5, 0.1715], ["Si", 0.125, 0.125, 0.1286], ["Si", 0.375, 0.375, 0.1286], ["Si", 0.125, 0.625, 0.1286], ["Si", 0.375, 0.875, 0.1286], ["Si", 0.625, 0.125, 0.1286], ["Si", 0.875, 0.375, 0.1286], ["Si", 0.625, 0.625, 0.1286], ["Si", 0.875, 0.875, 0.1286], ["Si", 0.0007, 0.9996, 0.0842], ["Si", 0.2465, 0.252, 0.0853], ["Si", 0.003, 0.5003, 0.0842], ["Si", 0.2506, 0.7451, 0.0852], ["Si", 0.5013, 0.0025, 0.0858], ["Si", 0.7492, 0.2515, 0.0844], ["Si", 0.5017, 0.5035, 0.0848], ["Si", 0.7479, 0.7503, 0.0854], ["Si", 0.1298, 0.3773, 0.0391], ["Si", 0.3723, 0.1257, 0.044], ["Si", 0.1239, 0.8662, 0.0425], ["Si", 0.3773, 0.625, 0.0405], ["Si", 0.6293, 0.3837, 0.041], ["Si", 0.8758, 0.1281, 0.0409], ["Si", 0.6275, 0.8807, 0.0425], ["Si", 0.8736, 0.6259, 0.0427], ["Si", 0.9817, 0.2711, 0.9973], ["Si", 0.2646, 0.9792, 0.0026], ["Si", 0.9757, 0.766, 0.9983], ["Si", 0.28, 0.477, 0.9949], ["Si", 0.4836, 0.2701, 0.0034], ["Si", 0.7769, 0.9794, 0.9983], ["Si", 0.4775, 0.7824, 0.0013], ["Si", 0.7771, 0.4865, 0.9957], ["O", 0.2798, 0.0662, 0.8038], ["O", 0.7743, 0.1135, 0.7819], ["Nb", 0.8987, 0.6028, 0.9136], ["Y", 0.5146, 0.5928, 0.6541], ["Y", 0.4728, 0.4419, 0.5268], ["O", 0.1867, 0.7237, 0.4701], ["Nb", 0.248, 0.4942, 0.5863], ["O", 0.947, 0.286, 0.8194], ["N", 0.0141, 0.8345, 0.7708], ["O", 0.7966, 0.7334, 0.8926], ["O", 0.2726, 0.0165, 0.8867], ["N", 0.8212, 0.4408, 0.6467], ["Nb", 0.6938, 0.5707, 0.7972], ["Y", 0.9027, 0.896, 0.9098], ["O", 0.701, 0.9818, 0.6164], ["N", 0.7742, 0.1714, 0.8784], ["O", 0.9237, 0.6307, 0.5142], ["N", 0.6373, 0.388, 0.7962], ["Y", 0.8782, 0.4129, 0.5755], ["N", 0.4036, 0.1441, 0.6344], ["Y", 0.1835, 0.8835, 0.8369], ["O", 0.5591, 0.2051, 0.9642], ["O", 0.4544, 0.8971, 0.7746], ["N", 0.6857, 0.5499, 0.8546], ["Y", 0.2693, 0.5528, 0.8863], ["O", 0.4534, 0.2463, 0.7502], ["Nb", 0.1341, 0.1288, 0.9139], ["O", 0.5194, 0.2427, 0.5317], ["O", 0.1081, 0.7786, 0.5498], ["O", 0.6651, 0.7346, 0.6532], ["Y", 0.5497, 0.9301, 0.659], ["N", 0.8944, 0.5702, 0.7949], ["Nb", 0.6282, 0.2398, 0.7695], ["Nb", 0.8797, 0.1214, 0.8385], ["N", 0.0054, 0.0537, 0.4776], ["O", 0.3752, 0.3982, 0.8381], ["O", 0.8234, 0.936, 0.8384], ["O", 0.9428, 0.9725, 0.5925], ["Nb", 0.0719, 0.166, 0.5122], ["O", 0.2461, 0.8008, 0.7077], ["O", 0.2628, 0.0986, 0.7206], ["Nb", 0.0421, 0.7587, 0.7133], ["O", 0.419, 0.783, 0.6386], ["N", 0.4771, 0.5453, 0.8976], ["N", 0.7275, 0.2605, 0.5937], ["N", 0.8895, 0.8858, 0.9812], ["Nb", 0.9049, 0.7749, 0.8093], ["Y", 0.8375, 0.8206, 0.6322], ["O", 0.1845, 0.2463, 0.4754], ["N", 0.2687, 0.3375, 0.6961], ["O", 0.8783, 0.3764, 0.9864], ["O", 0.0107, 0.7854, 0.8578], ["O", 0.2175, 0.2576, 0.8901], ["O", 0.7319, 0.055, 0.5371], ["N", 0.1753, 0.0677, 0.5508], ["O", 0.2322, 0.6137, 0.6359], ["O", 0.553, 0.5392, 0.4748], ["Nb", 0.2017, 0.4676, 0.7317], ["O", 0.7737, 0.7558, 0.5706], ["N", 0.7286, 0.764, 0.7837], ["N", 0.7239, 0.2516, 0.7181], ["O", 0.1862, 0.0438, 0.9642], ["Y", 0.6196, 0.9165, 0.8215], ["N", 0.1194, 0.1741, 0.6434], ["O", 0.7083, 0.7413, 0.4744], ["O", 0.7306, 0.0255, 0.9495], ["O", 0.068, 0.5186, 0.5697], ["Y", 0.4052, 0.8671, 0.9124], ["Y", 0.89, 0.5024, 0.7111], ["O", 0.2328, 0.5276, 0.9505], ["O", 0.9454, 0.2294, 0.5507], ["O", 0.2353, 0.931, 0.6159], ["Nb", 0.7146, 0.3101, 0.6541], ["O", 0.0418, 0.3518, 0.7223], ["O", 0.0577, 0.8123, 0.6522], ["N", 0.9947, 0.6925, 0.9491], ["N", 0.5477, 0.7338, 0.956], ["N", 0.0182, 0.0553, 0.8737], ["N", 0.2752, 0.5503, 0.5298], ["O", 0.512, 0.6308, 0.7931], ["N", 0.088, 0.5921, 0.7141], ["N", 0.5424, 0.3669, 0.6651], ["O", 0.5025, 0.0663, 0.7068], ["N", 0.2584, 0.3228, 0.5805], ["O", 0.5447, 0.2737, 0.8839], ["Nb", 0.1039, 0.9266, 0.5771], ["O", 0.531, 0.1067, 0.8042], ["Nb", 0.1207, 0.6169, 0.5138], ["O", 0.3675, 0.8734, 0.4433], ["O", 0.8824, 0.3759, 0.4421], ["Nb", 0.4272, 0.2459, 0.6837], ["Nb", 0.6332, 0.1372, 0.9152], ["O", 0.5284, 0.0313, 0.8869], ["Nb", 0.3997, 0.7142, 0.76], ["N", 0.8778, 0.7157, 0.6988], ["Nb", 0.6191, 0.1386, 0.5045], ["Nb", 0.254, 0.1636, 0.6039], ["Nb", 0.8214, 0.0918, 0.7158], ["Nb", 0.1286, 0.2011, 0.7003], ["O", 0.2672, 0.7446, 0.7934], ["O", 0.7133, 0.5043, 0.5452], ["N", 0.3867, 0.3776, 0.4553], ["N", 0.3729, 0.8854, 0.9823], ["Nb", 0.6164, 0.6591, 0.9092], ["O", 0.6998, 0.5706, 0.7281], ["O", 0.5615, 0.7916, 0.871], ["O", 0.0234, 0.5065, 0.8752], ["N", 0.7584, 0.5468, 0.9455], ["O", 0.8699, 0.8814, 0.439], ["O", 0.4323, 0.5206, 0.5948], ["Y", 0.3718, 0.1741, 0.8549], ["Nb", 0.0011, 0.4496, 0.8195], ["Nb", 0.7091, 0.7551, 0.7205], ["O", 0.5248, 0.7584, 0.7139], ["O", 0.9928, 0.0925, 0.7234], ["Nb", 0.8008, 0.1062, 0.592], ["O", 0.0702, 0.5033, 0.4705], ["N", 0.7454, 0.9371, 0.7041], ["Nb", 0.2499, 0.7784, 0.65], ["O", 0.8347, 0.1475, 0.6562], ["O", 0.0245, 0.2201, 0.9509], ["O", 0.2728, 0.7519, 0.8806], ["O", 0.1561, 0.457, 0.7923], ["O", 0.5297, 0.0285, 0.4713], ["Nb", 0.3986, 0.0603, 0.7596], ["O", 0.3819, 0.3671, 0.9847], ["Nb", 0.533, 0.4291, 0.8574], ["O", 0.7126, 0.2296, 0.4671], ["O", 0.3473, 0.5698, 0.7264], ["Nb", 0.7643, 0.6584, 0.5245]]}, "structure_after_r2scan": {"lattice_angstrom": [[10.88, 0.0, 0.0], [0.0, 10.88, 0.0], [0.0, 0.0, 31.717]], "sites_fractional": [["Si", 0.9721, 0.9854, 0.4283], ["Si", 0.2819, 0.2864, 0.4357], ["Si", 0.9863, 0.4716, 0.4256], ["Si", 0.2586, 0.7707, 0.4301], ["Si", 0.4681, 0.969, 0.4261], ["Si", 0.7735, 0.2771, 0.4241], ["Si", 0.4893, 0.4868, 0.4345], ["Si", 0.7703, 0.774, 0.4264], ["Si", 0.1354, 0.3711, 0.386], ["Si", 0.3704, 0.1305, 0.3899], ["Si", 0.1221, 0.8809, 0.387], ["Si", 0.3745, 0.6249, 0.3904], ["Si", 0.6234, 0.3842, 0.3864], ["Si", 0.8735, 0.1262, 0.3841], ["Si", 0.6206, 0.8723, 0.3849], ["Si", 0.8789, 0.6255, 0.3871], ["Si", 0.0045, 0.2497, 0.3429], ["Si", 0.2497, 0.0046, 0.3442], ["Si", 0.0026, 0.7508, 0.3436], ["Si", 0.2527, 0.5033, 0.3439], ["Si", 0.5005, 0.2496, 0.3448], ["Si", 0.7462, 0.0004, 0.3426], ["Si", 0.4966, 0.7449, 0.3435], ["Si", 0.7516, 0.5034, 0.3431], ["Si", 0.125, 0.125, 0.3001], ["Si", 0.375, 0.375, 0.3001], ["Si", 0.125, 0.625, 0.3001], ["Si", 0.375, 0.875, 0.3001], ["Si", 0.625, 0.125, 0.3001], ["Si", 0.875, 0.375, 0.3001], ["Si", 0.625, 0.625, 0.3001], ["Si", 0.875, 0.875, 0.3001], ["Si", 0.0, 0.0, 0.2573], ["Si", 0.25, 0.25, 0.2573], ["Si", 0.0, 0.5, 0.2573], ["Si", 0.25, 0.75, 0.2573], ["Si", 0.5, 0.0, 0.2573], ["Si", 0.75, 0.25, 0.2573], ["Si", 0.5, 0.5, 0.2573], ["Si", 0.75, 0.75, 0.2573], ["Si", 0.125, 0.375, 0.2144], ["Si", 0.375, 0.125, 0.2144], ["Si", 0.125, 0.875, 0.2144], ["Si", 0.375, 0.625, 0.2144], ["Si", 0.625, 0.375, 0.2144], ["Si", 0.875, 0.125, 0.2144], ["Si", 0.625, 0.875, 0.2144], ["Si", 0.875, 0.625, 0.2144], ["Si", 0.0, 0.25, 0.1715], ["Si", 0.25, 0.0, 0.1715], ["Si", 0.0, 0.75, 0.1715], ["Si", 0.25, 0.5, 0.1715], ["Si", 0.5, 0.25, 0.1715], ["Si", 0.75, 0.0, 0.1715], ["Si", 0.5, 0.75, 0.1715], ["Si", 0.75, 0.5, 0.1715], ["Si", 0.125, 0.125, 0.1286], ["Si", 0.375, 0.375, 0.1286], ["Si", 0.125, 0.625, 0.1286], ["Si", 0.375, 0.875, 0.1286], ["Si", 0.625, 0.125, 0.1286], ["Si", 0.875, 0.375, 0.1286], ["Si", 0.625, 0.625, 0.1286], ["Si", 0.875, 0.875, 0.1286], ["Si", 0.0009, 0.9977, 0.0843], ["Si", 0.2475, 0.2501, 0.0858], ["Si", 0.0032, 0.4991, 0.0847], ["Si", 0.2508, 0.7443, 0.0856], ["Si", 0.5023, 0.0011, 0.086], ["Si", 0.7497, 0.2503, 0.085], ["Si", 0.5022, 0.5019, 0.0854], ["Si", 0.749, 0.7491, 0.0858], ["Si", 0.1281, 0.3737, 0.0402], ["Si", 0.3714, 0.1224, 0.0443], ["Si", 0.1229, 0.8627, 0.0423], ["Si", 0.3768, 0.6222, 0.0414], ["Si", 0.6286, 0.3805, 0.0416], ["Si", 0.8738, 0.1254, 0.0413], ["Si", 0.6275, 0.877, 0.0427], ["Si", 0.8731, 0.6232, 0.043], ["Si", 0.9799, 0.2679, 0.999], ["Si", 0.2668, 0.9734, 0.0037], ["Si", 0.9735, 0.7631, 0.9985], ["Si", 0.2777, 0.4743, 0.9977], ["Si", 0.4809, 0.2684, 0.005], ["Si", 0.7752, 0.9764, 0.9993], ["Si", 0.4795, 0.7757, 0.0024], ["Si", 0.7762, 0.4819, 0.9974], ["O", 0.2715, 0.0564, 0.8052], ["O", 0.7586, 0.1026, 0.7825], ["Nb", 0.8938, 0.5948, 0.9143], ["Y", 0.493, 0.564, 0.6517], ["Y", 0.4646, 0.418, 0.5267], ["O", 0.186, 0.7198, 0.4717], ["Nb", 0.2313, 0.4764, 0.585], ["O", 0.9383, 0.273, 0.8202], ["N", 0.9956, 0.8105, 0.7659], ["O", 0.7934, 0.7224, 0.8908], ["O", 0.2674, 0.006, 0.8872], ["N", 0.8047, 0.4216, 0.6441], ["Nb", 0.6944, 0.5546, 0.7992], ["Y", 0.8964, 0.885, 0.9104], ["O", 0.6682, 0.9406, 0.6182], ["N", 0.7662, 0.1543, 0.8784], ["O", 0.8755, 0.5608, 0.5183], ["N", 0.6241, 0.3754, 0.797], ["Y", 0.8562, 0.3978, 0.5679], ["N", 0.3788, 0.1246, 0.6341], ["Y", 0.1804, 0.8738, 0.8396], ["O", 0.5505, 0.2015, 0.9647], ["O", 0.4458, 0.8847, 0.7752], ["N", 0.6834, 0.5324, 0.8566], ["Y", 0.2606, 0.5457, 0.8894], ["O", 0.44, 0.2335, 0.7498], ["Nb", 0.1289, 0.1188, 0.9159], ["O", 0.5099, 0.219, 0.5315], ["O", 0.0745, 0.7683, 0.5461], ["O", 0.6437, 0.7091, 0.656], ["Y", 0.5275, 0.8981, 0.6648], ["N", 0.8902, 0.5569, 0.7979], ["Nb", 0.6143, 0.2313, 0.7681], ["Nb", 0.8739, 0.1077, 0.8391], ["N", 0.0085, 0.0566, 0.4739], ["O", 0.3625, 0.3849, 0.8399], ["O", 0.8199, 0.9239, 0.8362], ["O", 0.9115, 0.9463, 0.5943], ["Nb", 0.0785, 0.1615, 0.5103], ["O", 0.2124, 0.7899, 0.7027], ["O", 0.2481, 0.082, 0.7227], ["Nb", 0.024, 0.7413, 0.7094], ["O", 0.4033, 0.7531, 0.6408], ["N", 0.4704, 0.5402, 0.8972], ["N", 0.7253, 0.2295, 0.5929], ["N", 0.8874, 0.8834, 0.9814], ["Nb", 0.8962, 0.7587, 0.8088], ["Y", 0.8057, 0.7698, 0.6218], ["O", 0.204, 0.2374, 0.4771], ["N", 0.2553, 0.3192, 0.6952], ["O", 0.8795, 0.3747, 0.9863], ["O", 0.006, 0.7761, 0.8559], ["O", 0.213, 0.2467, 0.8923], ["O", 0.7198, 0.0277, 0.5386], ["N", 0.1448, 0.0488, 0.5559], ["O", 0.2265, 0.5793, 0.6379], ["O", 0.5568, 0.5405, 0.4783], ["Nb", 0.1859, 0.4511, 0.7309], ["O", 0.7172, 0.7055, 0.5651], ["N", 0.718, 0.7439, 0.7852], ["N", 0.7186, 0.2421, 0.7178], ["O", 0.187, 0.0331, 0.9645], ["Y", 0.6168, 0.9081, 0.8208], ["N", 0.0933, 0.1479, 0.6452], ["O", 0.7175, 0.723, 0.4707], ["O", 0.721, 0.0202, 0.9512], ["O", 0.0609, 0.5195, 0.5697], ["Y", 0.4028, 0.8594, 0.9139], ["Y", 0.8774, 0.4797, 0.7076], ["O", 0.2277, 0.5248, 0.9532], ["O", 0.9543, 0.2521, 0.5369], ["O", 0.2312, 0.8986, 0.6114], ["Nb", 0.7031, 0.288, 0.6521], ["O", 0.0299, 0.3334, 0.7226], ["O", 0.0438, 0.7833, 0.6408], ["N", 0.989, 0.6894, 0.9485], ["N", 0.5465, 0.7241, 0.9562], ["N", 0.0109, 0.0451, 0.8755], ["N", 0.2648, 0.5391, 0.5288], ["O", 0.4996, 0.6048, 0.7983], ["N", 0.0713, 0.5758, 0.7139], ["N", 0.5298, 0.3433, 0.6629], ["O", 0.4857, 0.0542, 0.7064], ["N", 0.2297, 0.3034, 0.58], ["O", 0.54, 0.2678, 0.8841], ["Nb", 0.0802, 0.902, 0.5807], ["O", 0.5209, 0.0959, 0.8043], ["Nb", 0.1133, 0.6072, 0.5131], ["O", 0.3658, 0.871, 0.4439], ["O", 0.8795, 0.3733, 0.4402], ["Nb", 0.4111, 0.2259, 0.6822], ["Nb", 0.6253, 0.1315, 0.9166], ["O", 0.5198, 0.0258, 0.8888], ["Nb", 0.3971, 0.6915, 0.7636], ["N", 0.8623, 0.6961, 0.6908], ["Nb", 0.6202, 0.1261, 0.5044], ["Nb", 0.2265, 0.1462, 0.6049], ["Nb", 0.8048, 0.0735, 0.719], ["Nb", 0.115, 0.1815, 0.7014], ["O", 0.2624, 0.7358, 0.7938], ["O", 0.6671, 0.4567, 0.5445], ["N", 0.3941, 0.3782, 0.455], ["N", 0.3759, 0.8802, 0.9834], ["Nb", 0.6119, 0.6511, 0.909], ["O", 0.6996, 0.5504, 0.7315], ["O", 0.5589, 0.7865, 0.8712], ["O", 0.0219, 0.4941, 0.8764], ["N", 0.7554, 0.5414, 0.9467], ["O", 0.8707, 0.8786, 0.4393], ["O", 0.4166, 0.4972, 0.593], ["Y", 0.3664, 0.1651, 0.8566], ["Nb", 0.9962, 0.4346, 0.8214], ["Nb", 0.7043, 0.7355, 0.7203], ["O", 0.5138, 0.7382, 0.7178], ["O", 0.9764, 0.0768, 0.725], ["Nb", 0.7707, 0.0628, 0.5961], ["O", 0.0603, 0.504, 0.4693], ["N", 0.7223, 0.917, 0.7117], ["Nb", 0.2314, 0.7512, 0.6468], ["O", 0.8032, 0.1126, 0.6581], ["O", 0.0232, 0.212, 0.953], ["O", 0.2674, 0.7443, 0.8825], ["O", 0.1465, 0.4425, 0.7915], ["O", 0.5337, 0.02, 0.4699], ["Nb", 0.3886, 0.0472, 0.7614], ["O", 0.3802, 0.3661, 0.9861], ["Nb", 0.5214, 0.4224, 0.8568], ["O", 0.7152, 0.2245, 0.469], ["O", 0.3315, 0.5547, 0.7292], ["Nb", 0.7158, 0.6093, 0.5172]]}, "definitions": "The barrier for holes is the channel's valence edge less the insulator's, and that for electrons is the insulator's conduction edge less the channel's. By our own rule, the glass's valence edge passes over one filled level for every 20 anions, which in oxides usually puts it 0.2 to 0.7 eV under the highest, and with nitrogen can put it further. Its conduction edge passes over up to as many empty levels that are spread over fewer than ten atoms.", "notes_on_the_results": {"why_null": "Most of this design's stacks have no gap, so charge can cross their interfaces and pin the line-up. The mean barriers are left null, as are those of each stack with no gap."}, "run_times": ["r²SCAN and HSE06 on the channel's crystal in our DFT code (8 atoms): 26 s on 16 vCPUs (Intel Xeon).", "melt, quench and vibrations of the glass with PET-MAD, 6 runs (96 atoms): 1,464 to 1,773 s each on 4 vCPUs (AMD EPYC, Intel Xeon).", "r²SCAN relaxation of the glass in our DFT code, 6 runs (96 atoms): 224 to 1,170 s each on 16 vCPUs (AMD EPYC, Intel Xeon).", "levels of the glass in our DFT code, once with HSE06 and twice with dielectric-dependent PBE0, 6 runs (96 atoms): 189 to 603 s each on 16 vCPUs (AMD EPYC, Intel Xeon).", "melt and quench of the insulator on the channel with PET-MAD, 10 runs (218 atoms): 532 to 1,165 s each on 16 vCPUs (AMD EPYC, Intel Xeon).", "r²SCAN relaxation of the stack in our DFT code, 10 runs (218 atoms): 126 to 429 s each on 16 vCPUs (AMD EPYC, Intel Xeon)."]}